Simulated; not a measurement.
{"formula": "Bi2ZnZrO6", "space_group": "R3", "property": "point defect", "of": {"defect": "Zr on Zn's site"}, "method": {"name": "DD-RSH-CAM supercell at one k-point, with the atoms held where r²SCAN left them after a search in PBEsol, and corrected for its size", "program": "VASP 6.6.1, with our DFT code for the band gap and the permittivities, and pydefect 0.10.1 for the correction"}, "notes": ["Charges from +2 to 0 were calculated, in a supercell of 60 atoms whose images lie 10.0 Å apart. There, at one mean-value k-point, away from Γ, VASP relaxed eleven defect structures with PBEsol, and then, with r²SCAN, the best at each charge that the defect held. A relaxation stops, often at its first step in the second functional, once it is predicted to gain under 4 meV more in the first or 8 meV in the second, and that gain is counted. One that runs out of steps may have up to 50 meV left. The size correction (after Kumagai and Oba) uses a static permittivity of 26 to 39 by axis.", "Each charge's spin was chosen at a k-point that splits degenerate levels, and in PBEsol unless another came close there, so a higher one may be the true one. Only the nearest neighbours are listed, so longer bonds may be left out.", "The remaining notes are on the crystal's structure and ground state.", "With spin–orbit coupling a gap in r²SCAN is usually too narrow, so it needn't be nearer the real one than the gap without."], "caution": "Some of these results are doubtful; see the notes after them.", "structure": {"cell": {"a": 5.761, "c": 14.417}, "sites": [["Bi", "3a", 0, 0, 0], ["Bi", "3a", 0, 0, 0.4999], ["Zn", "3a", 0, 0, 0.2215], ["Zr", "3a", 0, 0, 0.7154], ["O", "9b", 0.0991, 0.3549, 0.7763], ["O", "9b", 0.0974, 0.7345, 0.2766]], "relaxed_in": "r²SCAN", "starting_structure": "a calculated one from the Alexandria database"}, "values": {"host_band_gap_eV": 4.85, "stable_charges": [2, 0], "further_charges_may_be_stable": true, "transition_levels": [{"charges": "+2/0", "above_valence_band_eV": 3.62, "below_conduction_band_eV": 1.22}]}, "ground_state": {"method": "r²SCAN", "program": "our DFT code", "energy_above_hull_meV_per_atom": 74, "magnetic_order": "none"}, "notes_on_the_results": {"notes": ["VASP then ran DD-RSH-CAM on three of the defect's structures and on the perfect cell, with the atoms held. Those are the states that were stable in r²SCAN or might become so, with any other spin that lay lowest in PBEsol but that neither of the two could hold, and the hybrid hasn't tested any other charge. The valence-band top is the perfect cell's highest level, moved by r²SCAN's step from its k-point to the true top, and the gap of 4.8 eV is DD-RSH-CAM's by our DFT code. These values leave out spin–orbit coupling, which narrows the ground state's gap by 0.44 eV. DD-RSH-CAM's share of exact exchange falls from 100% at short range to 18% at long range, which is the inverse of the crystal's electronic permittivity, and is half way between at 0.3 Å. Where a band edge is made of d levels whose shell isn't full, DD-RSH-CAM's gap can be far too wide: by 1 to 3 eV in the monoxides from MnO to NiO (Liu et al., 2020, J. Phys.: Condens. Matter 32, 015502). In our tests it is 0.7 eV too wide in TiO₂, whose shell is empty, and in LiCoO₂, whose cobalt has no moment, it is 6.5 eV where HSE06 gives 4.2.", "As the Fermi level rises through the gap, the defect's charge goes from +2 to 0. (+2/0) lies 3.62 eV above the valence-band top and 1.22 eV below the conduction-band bottom. It takes more than one electron at once (negative U), and there the charge +1 lies 0.15 eV higher. No negative state was found to be stable in the gap.", "Counting from the valence-band top, the study from r²SCAN's energies, in HSE06's gap of 4.3 eV, has (+2/0) at 3.14 eV. That puts (+2/0) 1.12 eV below HSE06's conduction-band bottom.", "At a charge of +2, it has 6 O at 2.04 to 2.19 Å, where Zn had 6 O at 2.04 to 2.29 Å. At a charge of 0, it has 6 O at 2.09 to 2.13 Å, where Zn had 6 O at 2.04 to 2.29 Å, and one Bi atom has moved 0.8 Å away from the defect's site.", "At a charge of 0, DD-RSH-CAM leaves a force of 0.9 eV/Å, net of any in the perfect cell, on an atom, so that state might gain up to some tenths of an eV by relaxing.", "Where Zr has a partly filled d or f shell, its levels are less sure, since its structures and spins come from semilocal functionals, and a hybrid too can misplace such a shell. No run was made at a negative charge, since the search stops where PBEsol shows no level of the defect's own for more electrons, so such a state isn't ruled out.", "The remaining notes are on the crystal's structure and ground state.", "Without spin–orbit coupling, a wide gap in r²SCAN of an oxide of Bi is typically within about 10% of the measured edge of absorption."], "on_the_method": {"known_error": "This sort of defect wasn't checked systematically, but donors' levels deeper than 0.1 eV were 0.4 eV from measured ones on average, and anion vacancies' 0.2 eV."}}, "run_times": {"this_property": ["Our DFT code, r²SCAN DFPT permittivity and Born charges with their ground state (10 atoms, 4×4×4 k-mesh, further k-points of its own for the field's response): 7 s on 16 vCPUs (AMD EPYC).", "Our DFT code, RPA@r²SCAN dielectric matrix at one q-point with its ground state (10 atoms, 4 k-points, 1,240 empty bands, 150 eV screening cutoff): 9 s on 16 vCPUs (AMD EPYC).", "Our DFT code, DD-RSH-CAM single point (10 atoms, 50 k-points): 24 s on 16 vCPUs (AMD EPYC).", "Our DFT code, DD-RSH-CAM's screened stand-in single point with band energies (10 atoms, 50 k-points, bands at 2 k-points): 58 s on 16 vCPUs (Intel Xeon).", "Our DFT code, r²SCAN single point (10 atoms, 4×4×4 k-mesh): 6 s on 4 vCPUs (AMD EPYC).", "Our DFT code, HSE06 single point with band energies (10 atoms, 50 k-points, bands at 2 k-points): 28 s on 16 vCPUs (Intel Xeon).", "Our DFT code, r²SCAN single point with band energies (10 atoms, 5×5×5 k-mesh, bands at 4 k-points): 9 s on 4 vCPUs (AMD EPYC).", "Our DFT code, r²SCAN DFPT Γ-point phonons, permittivity and Born charges with their ground state (10 atoms, 4×4×4 k-mesh, further k-points of its own for the field's response): 21 s on 16 vCPUs (AMD EPYC).", "pydefect, finite-size charge corrections, 10 runs: 2 to 3 s each on 4 vCPUs (AMD EPYC), summing to 23 s.", "Its runs, timed or not, include those on the perfect crystal, and the semilocal search for the defect's structures."]}}